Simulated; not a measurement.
{"material": "Ti₅Ge₃ on InP(110)", "family": "semiconductors under one contact", "design": {"semiconductor": "InP", "face": "(110)", "contact": "Ti5Ge3"}, "name": "Ti₅Ge₃ on InP(110)", "semiconductor": "InP", "semiconductor_face": "(110)", "contact": "Ti5Ge3", "contact_structure": "Mn₅Si₃ type", "contact_space_group": "P6_3/mcm", "spin": "none, so any magnetic order is left out", "terminating_element": null, "segregated_element": null, "method": "Periodic cells of alternating semiconductor and contact, each with two interfaces and its own orientation of the contact, which takes the strain. The learned potential PET-MAD chose each cell's endings and arrangement. Our DFT code then relaxed all but the semiconductor's middle in r²SCAN (PAW, 480 eV). A barrier joins r²SCAN's Fermi level to the bulk's HSE06 band edges through the electrostatic potential in that middle, with spin–orbit coupling in the valence edge. It and the interface energy are means of the cell's two interfaces. The interface energy is against the bulk semiconductor and the strained contact, whose strain energy is the learned potential's, at the chemical potentials given, which are in the middle of any range that is left free, and against the pure element for any added atoms. That with no reservoir has each cell at the potentials that favour it least, of those that the two crystals allow. A relaxation has settled once its forces are under 0.12 eV/Å and the next step promises under 0.03 eV, or once they are under 0.35 eV/Å and two steps have gained under 0.03 eV.", "check_against_measurements": {"summary": "The calculated electron barriers were compared with 84 published values, for cleanly laid metals and a few silicides on 16 semiconductors, and their difference between two semiconductors under one contact was 0.42 eV off (root mean square), or 0.38 eV without two partly finished cases. Diamond, SiC, GaN and ZnO were then set aside, as their barriers had been 0.6 to 1.2 eV off in separate checks of changing the contact, and on the other eleven it was 0.30 eV off, against 0.58 eV for predicting none, with barriers that were 0.16 eV too low on average, and nearly 0.4 eV on ZnS, ZnTe and CdTe. The difference between two contacts on one III–V crystal was worse than predicting none, and so was that between two nitrides or other such compounds on Si or Ge. On Ge, counting a later comparison, six of the seven contacts that were calculated under 0.35 eV measure 0.49 to 0.60. The ordered alloys, InAs, GaSb, AlSb, AlP, BP, BAs, BeTe, CdSe, the polar faces of CdS, compound contacts on any of these but Si and Ge, hole barriers, interface energies and the effect of changing the face are unchecked.", "properties": {"electron barrier": {"bar": "missed, with an error in a change of 0.42 eV, against a bar of 0.40 and 1.50 for predicting no change, once two partly finished cases are counted", "least_change_taken_as_resolved": "0.45 eV"}}, "failed": {"a barrier's change between two contacts on one III–V crystal": "an error in a change of 0.22 eV, against a bar of 0.40 and 0.17 for predicting no change", "a barrier's change between two nitrides or other such compounds on Si or Ge": "an error in a change of 0.36 eV, against a bar of 0.40 and 0.26 for predicting no change"}}, "notes": ["every interface is clean and at 0 K; the search lets the outer 3 to 4 Å of each crystal mix, which for a reactive metal can take up most or all of the contact, as that may be only 11 Å thick", "the search is short and can miss the lowest arrangement, and the barriers have no image lowering or band bending", "the k-mesh is shifted to leave out the zone's centre, so states at a band's very edge aren't sampled; a negative barrier means that the Fermi level lies in the band, and its size is rough", "VASP supplied the band edges' small steps from the k-mesh to the true extrema, and the spin–orbit shift"], "caution": "Some of these results are doubtful; see the notes after them.", "electron_barrier_eV": 0.22, "hole_barrier_eV": 1.12, "hse06_band_gap_eV": 1.34, "interface_energy_J_per_m2": 0.29, "interface_energy_with_no_reservoir_J_per_m2": 1.09, "values_are": "means over the cells", "cells_without_a_result": 0, "barrier_standard_error_eV": 0.14, "barrier_standard_error_is": "from the 0.14 eV by which such a contact's cells usually scatter", "chemical_potentials_against_the_elements_eV": {"In": -0.38, "P": -0.38, "Ti": -0.61, "Ge": -1.01}, "cells": [{"contact_face": "(10-10)", "contact_strains_percent": [-1.6, -4.2], "area_angstrom2": 73.9, "formula": "Ge24In35P40Ti49", "electron_barrier_eV": 0.22, "hole_barrier_eV": 1.12, "interface_energy_J_per_m2": 0.29, "k_mesh": [4, 4, 1], "largest_force_eV_per_angstrom": 0.108, "relaxation_settled": true, "thickest_mixed_layer_angstrom": 1.6, "contact_atoms": 73, "contact_atoms_over_3.6_angstrom_from_the_semiconductors": 47, "structure_from_the_learned_potential": {"lattice_angstrom": [[4.174, 5.904, 0.0], [-8.349, 5.904, 0.0], [5.76, -0.329, 41.019]], "species": ["Ti", "Ti", "Ti", "Ti", "Ge", "Ge", "Ge", "Ge", "Ge", "Ge", "Ge", "Ge", "Ti", "Ti", "Ti", "Ti", "Ti", "Ti", "Ti", "P", "P", "P", "Ti", "Ti", "P", "In", "P", "P", "In", "In", "In", "P", "In", "P", "P", "In", "P", "In", "In", "In", "In", "P", "P", "P", "In", "In", "In", "P", "P", "P", "In", "In", "In", "P", "P", "P", "In", "In", "In", "P", "P", "P", "In", "In", "In", "P", "P", "P", "In", "In", "In", "P", "P", "P", "In", "In", "P", "In", "P", "P", "P", "In", "P", "P", "In", "In", "In", "In", "In", "P", "P", "P", "In", "P", "Ti", "Ti", "P", "P", "Ti", "Ti", "Ti", "Ti", "Ti", "Ti", "Ti", "Ge", "Ge", "Ge", "Ge", "Ti", "Ti", "Ti", "Ti", "Ti", "Ti", "Ti", "Ti", "Ti", "Ti", "Ti", "Ge", "Ge", "Ge", "Ge", "Ge", "Ge", "Ge", "Ge", "Ti", "Ti", "Ti", "Ti", "Ti", "Ti", "Ti", "Ti", "Ti", "Ti", "Ge", "Ge", "Ti", "Ti", "Ge", "Ge", "Ti", "Ti", "Ti", "Ti"], "cartesian_positions_angstrom": [[0.073, 6.395, -16.15], [-4.096, 9.452, -16.117], [-2.02, 7.921, -16.127], [2.172, 4.976, -16.063], [-2.316, 5.372, -15.784], [-5.885, 4.568, -15.773], [-1.73, 1.65, -15.701], [-6.459, 8.32, -15.635], [-0.155, 8.26, -14.366], [-3.893, 7.596, -14.312], [0.253, 4.523, -14.221], [-4.276, 11.286, -14.12], [-2.157, 3.624, -13.843], [-6.042, 6.324, -13.826], [0.09, 2.012, -13.543], [1.664, 6.531, -13.475], [-1.644, 6.413, -13.43], [-2.344, 9.422, -13.385], [-5.721, 9.374, -13.294], [-4.197, 4.846, -13.019], [-1.714, 2.258, -11.84], [-6.465, 7.632, -11.716], [0.066, 8.722, -11.67], [-4.272, 6.571, -11.419], [-2.159, 7.739, -11.41], [0.464, 5.398, -11.379], [-4.25, 10.5, -9.627], [-4.169, 4.63, -9.617], [-2.068, 3.015, -9.344], [-6.124, 8.814, -9.309], [-2.187, 9.133, -9.216], [0.066, 4.323, -9.173], [-4.209, 11.72, -7.394], [-2.078, 7.416, -7.322], [-2.078, 1.493, -7.316], [-4.148, 5.894, -7.305], [-6.27, 7.294, -7.284], [0.009, 5.968, -7.243], [-2.087, 8.855, -5.218], [-6.262, 8.855, -5.218], [-2.087, 2.952, -5.218], [-4.174, 4.428, -5.218], [-4.174, 10.331, -5.218], [0.0, 4.428, -5.218], [-4.174, 5.904, -3.131], [-4.174, 11.807, -3.131], [0.0, 5.904, -3.131], [-2.087, 7.38, -3.131], [-6.262, 7.38, -3.131], [2.087, 7.38, -3.131], [-2.087, 8.855, -1.044], [-6.262, 8.855, -1.044], [-2.087, 2.952, -1.044], [-4.174, 4.428, -1.044], [-4.174, 10.331, -1.044], [0.0, 4.428, -1.044], [-4.174, 5.904, 1.044], [-8.349, 5.904, 1.044], [0.0, 5.904, 1.044], [-2.087, 7.38, 1.044], [-6.262, 7.38, 1.044], [2.087, 7.38, 1.044], [-2.087, 8.855, 3.131], [-6.262, 8.855, 3.131], [-2.087, 2.952, 3.131], [-4.174, 4.428, 3.131], [-4.174, 10.331, 3.131], [0.0, 4.428, 3.131], [-4.174, 5.904, 5.218], [-8.349, 5.904, 5.218], [0.0, 5.904, 5.218], [-2.087, 7.38, 5.218], [-6.262, 7.38, 5.218], [2.087, 7.38, 5.218], [-2.041, 8.97, 7.238], [-2.161, 2.976, 7.267], [0.012, 4.346, 7.27], [-6.243, 8.811, 7.296], [-4.167, 4.548, 7.379], [-4.201, 10.358, 7.397], [-1.987, 7.367, 9.195], [0.07, 5.843, 9.304], [-6.261, 7.225, 9.319], [-2.172, 1.606, 9.413], [4.034, 5.995, 9.484], [-3.996, 5.833, 9.733], [-2.609, 3.616, 11.158], [2.07, 2.946, 11.216], [-1.286, 8.0, 11.508], [-0.169, 4.582, 11.654], [3.455, 5.207, 11.968], [-4.172, 7.197, 12.149], [1.921, 7.146, 12.923], [-2.255, 10.065, 13.616], [1.549, 4.492, 13.624], [-4.621, 9.058, 13.654], [1.351, 2.037, 13.68], [-2.806, 5.064, 13.725], [-0.537, 6.002, 13.724], [-2.568, 7.56, 13.922], [-4.191, 3.124, 14.019], [-8.148, 5.938, 14.107], [-5.11, 6.122, 14.172], [-0.942, 3.288, 14.188], [1.826, 7.036, 15.893], [3.134, 4.546, 15.899], [-0.928, 7.495, 15.949], [0.206, 4.786, 15.95], [-4.075, 7.707, 15.993], [-2.416, 9.899, 16.091], [1.559, 2.333, 16.088], [-2.58, 5.269, 16.125], [-4.086, 3.154, 17.689], [0.073, 0.18, 17.648], [-5.1, 6.153, 17.714], [-0.902, 3.232, 17.667], [-4.6, 9.088, 18.177], [-0.404, 6.139, 18.175], [-2.496, 7.609, 18.157], [1.678, 4.66, 18.158], [-2.737, 5.059, 18.656], [1.418, 2.093, 18.631], [-2.27, 10.155, 18.638], [1.924, 7.219, 18.56], [-4.344, 7.211, 20.071], [-0.17, 4.261, 20.054], [-0.664, 8.003, 20.078], [3.514, 5.046, 20.052], [-4.589, 4.654, 20.494], [-0.429, 1.698, 20.475], [-6.679, 6.124, 20.487], [-2.503, 3.176, 20.485], [-3.001, 9.118, 21.003], [1.182, 6.177, 20.974], [-2.003, 6.095, 21.021], [2.164, 3.139, 21.002], [-4.5, 6.985, 22.699], [-0.34, 4.037, 22.663], [-3.126, 4.53, 22.704], [1.041, 1.554, 22.675], [-0.513, 8.21, 22.727], [3.67, 5.269, 22.657], [-6.046, 4.77, 22.687], [-1.899, 1.842, 22.683], [-2.002, 6.069, 24.415], [2.182, 3.106, 24.298], [-3.015, 9.113, 24.33], [1.133, 6.196, 24.325]]}, "structure_relaxed_in_r2scan": {"lattice_angstrom": [[4.174, 5.904, 0.0], [-8.349, 5.904, 0.0], [5.765, -0.348, 41.018]], "species": ["Ti", "Ti", "Ti", "Ti", "Ge", "Ge", "Ge", "Ge", "Ge", "Ge", "Ge", "Ge", "Ti", "Ti", "Ti", "Ti", "Ti", "Ti", "Ti", "P", "P", "P", "Ti", "Ti", "P", "In", "P", "P", "In", "In", "In", "P", "In", "P", "P", "In", "P", "In", "In", "In", "In", "P", "P", "P", "In", "In", "In", "P", "P", "P", "In", "In", "In", "P", "P", "P", "In", "In", "In", "P", "P", "P", "In", "In", "In", "P", "P", "P", "In", "In", "In", "P", "P", "P", "In", "In", "P", "In", "P", "P", "P", "In", "P", "P", "In", "In", "In", "In", "In", "P", "P", "P", "In", "P", "Ti", "Ti", "P", "P", "Ti", "Ti", "Ti", "Ti", "Ti", "Ti", "Ti", "Ge", "Ge", "Ge", "Ge", "Ti", "Ti", "Ti", "Ti", "Ti", "Ti", "Ti", "Ti", "Ti", "Ti", "Ti", "Ge", "Ge", "Ge", "Ge", "Ge", "Ge", "Ge", "Ge", "Ti", "Ti", "Ti", "Ti", "Ti", "Ti", "Ti", "Ti", "Ti", "Ti", "Ge", "Ge", "Ti", "Ti", "Ge", "Ge", "Ti", "Ti", "Ti", "Ti"], "cartesian_positions_angstrom": [[0.068, 6.397, -16.169], [-4.09, 9.496, -16.147], [-2.019, 7.949, -16.143], [2.171, 4.994, -16.066], [-2.321, 5.396, -15.796], [-5.87, 4.593, -15.797], [-1.742, 1.678, -15.723], [-6.436, 8.327, -15.661], [-0.144, 8.264, -14.389], [-3.905, 7.623, -14.372], [0.244, 4.536, -14.246], [-4.274, 11.31, -14.13], [-2.156, 3.638, -13.858], [-6.024, 6.34, -13.825], [0.095, 2.036, -13.54], [1.672, 6.52, -13.497], [-1.674, 6.42, -13.443], [-2.34, 9.441, -13.426], [-5.746, 9.41, -13.329], [-4.206, 4.83, -12.986], [-1.725, 2.239, -11.86], [-6.455, 7.649, -11.738], [0.042, 8.674, -11.698], [-4.3, 6.508, -11.356], [-2.22, 7.757, -11.436], [0.677, 5.314, -11.393], [-4.248, 10.516, -9.628], [-4.168, 4.611, -9.587], [-2.052, 3.012, -9.365], [-6.105, 8.801, -9.307], [-2.198, 9.127, -9.222], [0.083, 4.331, -9.196], [-4.21, 11.719, -7.4], [-2.072, 7.413, -7.32], [-2.075, 1.498, -7.31], [-4.144, 5.9, -7.298], [-6.269, 7.294, -7.267], [0.022, 5.959, -7.256], [-2.087, 8.855, -5.218], [-6.262, 8.855, -5.218], [-2.087, 2.952, -5.218], [-4.174, 4.428, -5.218], [-4.174, 10.331, -5.218], [0.0, 4.428, -5.218], [-4.174, 5.904, -3.131], [-4.174, 11.807, -3.131], [0.0, 5.904, -3.131], [-2.087, 7.38, -3.131], [-6.262, 7.38, -3.131], [2.087, 7.38, -3.131], [-2.087, 8.855, -1.044], [-6.262, 8.855, -1.044], [-2.087, 2.952, -1.044], [-4.174, 4.428, -1.044], [-4.174, 10.331, -1.044], [0.0, 4.428, -1.044], [-4.174, 5.904, 1.044], [-8.349, 5.904, 1.044], [0.0, 5.904, 1.044], [-2.087, 7.38, 1.044], [-6.262, 7.38, 1.044], [2.087, 7.38, 1.044], [-2.087, 8.855, 3.131], [-6.262, 8.855, 3.131], [-2.087, 2.952, 3.131], [-4.174, 4.428, 3.131], [-4.174, 10.331, 3.131], [0.0, 4.428, 3.131], [-4.174, 5.904, 5.218], [-8.349, 5.904, 5.218], [0.0, 5.904, 5.218], [-2.087, 7.38, 5.218], [-6.262, 7.38, 5.218], [2.087, 7.38, 5.218], [-2.043, 8.96, 7.242], [-2.169, 2.963, 7.281], [-0.002, 4.351, 7.266], [-6.249, 8.815, 7.293], [-4.169, 4.541, 7.363], [-4.204, 10.355, 7.384], [-1.996, 7.375, 9.221], [0.059, 5.839, 9.309], [-6.247, 7.236, 9.326], [-2.181, 1.608, 9.435], [4.027, 5.994, 9.476], [-3.992, 5.818, 9.717], [-2.665, 3.592, 11.21], [2.058, 2.936, 11.235], [-1.289, 8.023, 11.527], [-0.182, 4.563, 11.656], [3.481, 5.178, 11.966], [-4.178, 7.184, 12.194], [1.939, 7.138, 12.948], [-2.231, 10.056, 13.616], [1.532, 4.482, 13.617], [-4.651, 9.051, 13.688], [1.339, 2.032, 13.704], [-2.8, 5.052, 13.764], [-0.539, 6.001, 13.694], [-2.568, 7.546, 13.96], [-4.192, 3.099, 13.95], [-8.134, 5.914, 14.081], [-5.1, 6.099, 14.238], [-0.946, 3.311, 14.17], [1.824, 7.028, 15.94], [3.13, 4.572, 15.907], [-0.893, 7.505, 15.945], [0.208, 4.788, 15.951], [-4.085, 7.717, 16.014], [-2.444, 9.888, 16.081], [1.592, 2.35, 16.082], [-2.574, 5.307, 16.14], [-4.069, 3.178, 17.685], [0.092, 0.199, 17.65], [-5.094, 6.154, 17.72], [-0.898, 3.232, 17.684], [-4.595, 9.094, 18.187], [-0.402, 6.144, 18.174], [-2.49, 7.618, 18.142], [1.678, 4.662, 18.156], [-2.728, 5.072, 18.668], [1.425, 2.104, 18.636], [-2.264, 10.16, 18.635], [1.928, 7.218, 18.572], [-4.338, 7.214, 20.074], [-0.168, 4.268, 20.059], [-0.654, 8.02, 20.068], [3.523, 5.06, 20.051], [-4.585, 4.662, 20.499], [-0.422, 1.708, 20.48], [-6.674, 6.132, 20.494], [-2.495, 3.182, 20.489], [-3.001, 9.119, 20.994], [1.184, 6.173, 20.975], [-1.992, 6.116, 21.007], [2.174, 3.158, 20.994], [-4.514, 6.956, 22.687], [-0.362, 4.021, 22.655], [-3.114, 4.564, 22.687], [1.057, 1.582, 22.664], [-0.485, 8.255, 22.708], [3.702, 5.3, 22.654], [-6.048, 4.753, 22.676], [-1.9, 1.83, 22.669], [-1.992, 6.082, 24.396], [2.198, 3.115, 24.286], [-3.016, 9.098, 24.302], [1.139, 6.186, 24.294]]}}], "notes_on_the_results": {"notes": ["in cell 1 the two interfaces together are rich in the semiconductor's anions, as the search could choose among a face's endings and add atoms; a real contact with fewer to draw on could have another barrier", "in its cell the two crystals have mixed, so the interface isn't abrupt: the barrier there is that of the mixed layer found, and not of the contact's own crystal and face, and the interface energy includes the heat of that reaction, as far as this thin cell and short search let it go", "the search could add or remove atoms at the chemical potentials given, as if from a reservoir, and the interface energy includes what that gained; had the two crystals been their only source, with pure elements left over, the same cells would give 1.09 J/m², or less if those elements reacted in turn"]}, "run_times": ["structure search with the learned potential PET-MAD (148 atoms): 656 s on 16 vCPUs (Intel Xeon).", "r²SCAN relaxation in our DFT code (148 atoms): 153 s on 16 vCPUs (AMD EPYC).", "r²SCAN single point in our DFT code (148 atoms): 1,214 s on 16 vCPUs (AMD EPYC)."]}